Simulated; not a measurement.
{"formula": "MgCd4S5", "space_group": "R3m", "property": "point defect", "of": {"defect": "S on Cd's site", "site": ["Cd", "3a", 0, 0, 0.398]}, "method": {"name": "HSE06 supercell at one k-point, with the atoms held where r²SCAN+rVV10 left them after a search in PBEsol, and corrected for its size", "program": "VASP 6.6.1, with our DFT code for the band gap and the permittivities, and pydefect 0.10.1 for the correction", "known_error": "This sort of defect wasn't checked systematically, but donors' levels deeper than 0.1 eV were 0.3 eV from measured ones on average, and anion vacancies' 0.5 eV."}, "notes": ["Charges from +4 to −2 were calculated, in a supercell of 70 atoms whose images lie 10.9 Å apart. There, at one mean-value k-point, away from Γ, VASP relaxed 24 defect structures with PBEsol, and then, with r²SCAN+rVV10, the best at each charge that the defect held. A relaxation stops, often at its first step in the second functional, once it is predicted to gain under 4 meV more in the first or 8 meV in the second, and that gain is counted. One that runs out of steps may have up to 50 meV left. The size correction (after Kumagai and Oba) uses a static permittivity of 8.2 to 8.3 by axis. Of three sites it is on the one that is lowest at a charge of +4, by 0.22 and 0.31 eV in PBEsol. Its other charges were started only there, and on another site its levels may differ. Of the four sites that Cd has, only three were calculated.", "The remaining notes are on the crystal's structure and ground state.", "The gap in r²SCAN+rVV10 is typically 20 to 30% too narrow, by our tests."], "caution": "Some of these results are doubtful; see the notes after them.", "values": {"host_band_gap_eV": 2.39, "stable_charges": [2, 1, 0, -2], "transition_levels": [{"charges": "+2/+1", "above_valence_band_eV": 0.07, "below_conduction_band_eV": 2.31}, {"charges": "+1/0", "above_valence_band_eV": 0.65, "below_conduction_band_eV": 1.74}, {"charges": "0/-2", "above_valence_band_eV": 1.68, "below_conduction_band_eV": 0.71}]}, "structure": {"cell": {"a": 4.108, "c": 50.325}, "sites": [["Mg", "3a", 0, 0, 0], ["Cd", "3a", 0, 0, 0.2], ["Cd", "3a", 0, 0, 0.398], ["Cd", "3a", 0, 0, 0.6008], ["Cd", "3a", 0, 0, 0.7991], ["S", "3a", 0, 0, 0.1497], ["S", "3a", 0, 0, 0.3476], ["S", "3a", 0, 0, 0.5506], ["S", "3a", 0, 0, 0.7488], ["S", "3a", 0, 0, 0.9515]], "relaxed_in": "r²SCAN+rVV10", "starting_structure": "a calculated one from the Alexandria database"}, "ground_state": {"method": "r²SCAN+rVV10", "program": "our DFT code", "energy_above_hull_meV_per_atom": 16, "magnetic_order": "none"}, "notes_on_the_results": {"notes": ["VASP then ran HSE06 on five of the defect's structures and on the perfect cell, with the atoms held. Those are the states that were stable in r²SCAN or might become so, and the hybrid hasn't tested any other charge. The valence-band top is the perfect cell's highest level, moved by r²SCAN's step from its k-point to the true top, and the gap of 2.4 eV is HSE06's by our DFT code.", "As the Fermi level rises through the gap, the defect's charge goes from +2 to +1, then 0, then −2. (+2/+1) lies 0.07 eV above the valence-band top and 2.31 eV below the conduction-band bottom. (+1/0) lies 0.65 eV above the valence-band top and 1.74 eV below the conduction-band bottom. (0/−2) lies 1.68 eV above the valence-band top and 0.71 eV below the conduction-band bottom. It takes more than one electron at once (negative U), and there the charge −1 lies 0.24 eV higher.", "Counting from the valence-band top, the study from r²SCAN+rVV10's energies, in the same gap, has (+2/+1) at 0.14 eV; (+1/0) at 0.60 eV; (0/−2) at 1.61 eV.", "At a charge of +2, it has 4 S at 2.04 to 2.71 Å, where Cd had 4 S at 2.53 Å. At a charge of +1, with one unpaired electron and 81% of the atoms' spin on three S, it has 2 S at 2.11 Å, where Cd had 4 S at 2.53 Å (of which 2 S are now 2.87 to 2.97 Å away), and lies 0.5 Å off the site. At a charge of 0, it has 3 S at 2.22 to 2.66 Å, where Cd had 4 S at 2.53 Å (of which 1 S is now 3.31 Å away), and lies 0.9 Å off the site. At a charge of −2, it has 1 S at 2.16 Å and 2 Mg at 2.50 Å, where Cd had 4 S at 2.53 Å (of which 3 S are now 2.93 to 3.60 Å away), and lies 1.8 Å off the site, and one S atom has moved 1.0 Å away from the defect's site.", "That near the valence-band top, and at so high a charge, (+2/+1) may not lie in the gap at all, given the error of the correction for the cell's size.", "Places off the site weren't searched at a charge of +4, and so small an ion may lie lower at one. Only the nearest neighbours are listed, so longer bonds may be left out."]}, "run_times": {"this_property": ["Our DFT code, r²SCAN single point, 2 runs (10 atoms): 7 s (49 k-points) and 14 s (196 k-points) on 4 vCPUs (AMD EPYC).", "Our DFT code, r²SCAN single point with band energies, 3 runs (10 atoms): from 8 s (49 k-points, bands at 3 k-points) to 14 s (49 k-points, bands at 28 k-points) on 4 vCPUs (AMD EPYC), summing to 35 s.", "Our DFT code, HSE06 single point (10 atoms, 49 k-points): 30 s on 16 vCPUs (AMD EPYC).", "Our DFT code, r²SCAN DFPT Γ-point phonons, permittivity and Born charges with their ground state (10 atoms, 100 k-points, further k-points of its own for the field's response): 67 s on 16 vCPUs (AMD EPYC).", "pydefect, finite-size charge corrections, 27 runs: 2 to 3 s each on 4 vCPUs, summing to 69 s.", "Its runs, timed or not, include those on the perfect crystal, and the semilocal search for the defect's structures."]}}